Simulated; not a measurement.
{"material": "amorphous SiO₂/largely crystalline HfO₂ with an oxide layer of 50% Dy and 50% La", "family": "dipole layers between amorphous silica and largely crystalline hafnia", "design": {"dopant": "La", "codopant": "Dy", "share": 50}, "added_cations_1e14_per_cm2": {"Dy": 3.63, "La": 3.63}, "method": "Learned potentials made this structure. NEP89 quenched the two films, and PET-MAD relaxed them, and then, with every mass set to 25 u, melted the middle of the stack at 5000 K, held it at 3200 K for 4.5 ps, cooled it to 1400 K in 9 ps and then to 100 K, and relaxed it. r²SCAN in our DFT code at 500 eV (PAW, Γ point, dipole correction) then relaxed it for up to 12 steps, towards 0.12 eV/Å. Atoms tagged 0 stayed where the potentials put them, and those tagged 2 moved as one body. The undoped stacks' and crystalline oxides' values were calculated beforehand in our DFT code, with the same PAW files. A threshold shift is the vacuum step of a blank, which is the same stack with a layer of HfO₂, less this stack's. The learned potential is poor for open 4f shells, so it melted Y in place of Dy, and only the DFT relaxation tells the two apart. There Dy is trivalent, with its 4f electrons held in the core, so their levels are left out of the gap.", "check_against_measurements": "This method missed its check: for six elements, differences between mean shifts were 0.32 V off, where 0.25 was allowed and predicting no change gives 0.44. That supports a large change's direction, and not its size. The other quantities are unchecked. Measured with Dy alone, in other stacks: about −0.25 V from a 1 nm cap, of which an unknown share reached the interface (Van Elshocht et al., Journal of Vacuum Science and Technology B 27, 209, 2009).", "limits": "There is no silicon channel, gate metal or fixed charge, and the layer was put at the interface by hand. The potentials have no explicit long-range electrostatics. PET-MAD's energies favour large dipoles more than r²SCAN's do, so it probably exaggerates differences between layers. The slab's free faces can set its gap. The melt's height is fixed by an assumed volume for each oxide, which the added thickness mostly repeats.", "note": "This is one small glass. Its step scatters from glass to glass by 0.6 to 1.2 V, depending on the layer, so only the mean of many is a prediction. A state's shares are as our DFT code divides it among the atoms, and another division would give other shares.", "caution": "Some of these results are doubtful; see the notes after them.", "zero_of_the_shifts": "The blank only adds HfO₂ to HfO₂, which should shift nothing, yet its vacuum step lies 0.26 ± 0.05 V from that of the stack with no layer, for an unknown cause. So the zero of these shifts is unsure by about that much, and those from the blank were mostly more negative than the measured ones.", "threshold_shift_of_all_cells_V": {"mean": -0.479, "standard_error": 0.073, "cells": 128, "mean_from_the_stack_with_no_layer": -0.215}, "r2SCAN": {"vacuum_step_hafnia_less_silica_eV": -0.456, "slab_gap_eV": 4.014, "highest_filled_state_shares": {"O": 0.95, "Si": 0.0, "Hf": 0.03, "Dy": 0.0, "La": 0.01}, "lowest_empty_state_shares": {"O": 0.49, "Si": 0.0, "Hf": 0.5, "Dy": 0.0, "La": 0.0}, "threshold_shift_V": -1.399, "largest_force_left_eV_per_angstrom": 0.087, "dopants": {"Dy": {"effective_coordination_number": 5.65, "oxygen_bond_angstrom": 2.305, "share_of_its_oxygens_on_Si": 0.57, "share_of_its_oxygens_on_Hf": 0.43}, "La": {"effective_coordination_number": 6.13, "oxygen_bond_angstrom": 2.478, "share_of_its_oxygens_on_Si": 0.45, "share_of_its_oxygens_on_Hf": 0.55}}, "Si_O_Si_bridges": 42, "oxygens_on_one_Si": 12, "O_O_bonds": 0}, "structure_from_the_learned_potentials": {"cell_angstrom": [10.5, 10.5, 29.0], "elements": "O O O O O O O O O O Si O O Si O Si O Si Si Si O O Si O Si Si O O O O O O O O O Si Si Si Si O O O O Si Si Si Si O O O O O O Si O Si Si Si O Si Si O O O Si O O O O O O O Hf O O Hf O O O Hf Hf O Hf O Hf Hf Hf Hf O Hf O O Hf O O O Hf Hf Hf O O O O O O O O O O O O Hf Hf O Hf Hf O O O Hf O O Hf O O O O O Hf O O O O O O Hf O O Hf O O O O Hf O O O O Dy La O Dy Dy La O O La O O Dy La O O O", "tags": "00000010100110011001011100111000000101111111001101010010101110101011111111121122221111221121212211222221111222121122121111112121212212212211222211111111111111111111", "positions_angstrom": [[5.554, 1.892, 6.034], [6.562, 4.452, 5.526], [10.26, 9.547, 7.472], [0.335, 1.472, 8.59], [4.855, 10.169, 7.399], [3.696, 0.195, 5.058], [9.591, 0.989, 12.849], [0.95, 10.071, 5.145], [2.633, 4.985, 15.477], [6.982, 8.707, 7.5], [5.445, 3.518, 6.329], [5.413, 10.046, 18.991], [2.827, 9.803, 10.961], [2.313, 3.588, 5.962], [0.058, 5.784, 7.737], [4.279, 6.293, 9.247], [3.646, 2.655, 14.263], [0.138, 5.9, 6.123], [1.889, 1.726, 8.194], [3.915, 5.587, 12.208], [4.656, 7.613, 8.304], [2.846, 5.635, 8.638], [2.603, 6.525, 15.993], [8.143, 4.33, 9.733], [2.177, 0.62, 5.518], [10.296, 10.442, 8.8], [7.253, 1.894, 13.822], [2.652, 4.449, 12.338], [7.322, 0.667, 11.403], [8.821, 9.131, 5.441], [3.919, 3.954, 5.871], [5.776, 3.847, 7.918], [0.394, 7.495, 5.773], [2.238, 0.575, 7.127], [6.264, 9.827, 5.258], [8.118, 8.381, 13.028], [7.304, 8.705, 5.886], [2.731, 0.96, 11.044], [1.224, 6.008, 8.95], [0.303, 3.292, 13.517], [8.712, 10.417, 9.311], [5.746, 5.59, 9.498], [1.482, 7.546, 9.472], [0.09, 2.216, 12.349], [7.601, 5.665, 5.969], [6.919, 4.729, 8.722], [7.608, 9.91, 10.388], [3.806, 6.668, 13.344], [7.612, 5.646, 7.591], [3.878, 6.45, 10.825], [9.173, 5.46, 5.522], [8.159, 8.729, 11.403], [2.057, 3.175, 7.51], [10.387, 9.056, 5.929], [0.53, 9.789, 10.067], [5.102, 0.3, 5.915], [3.77, 3.192, 12.776], [5.566, 8.991, 8.264], [9.912, 2.902, 11.04], [1.564, 8.685, 10.658], [7.946, 0.816, 12.887], [7.103, 7.134, 5.432], [4.989, 4.323, 12.479], [1.957, 2.213, 5.096], [9.51, 4.456, 10.688], [1.336, 4.87, 5.612], [6.159, 9.485, 9.719], [9.275, 5.236, 12.08], [1.399, 1.296, 11.955], [0.414, 5.134, 10.085], [2.738, 1.558, 9.541], [7.739, 9.899, 13.717], [3.656, 10.189, 20.042], [7.311, 1.632, 17.935], [9.983, 6.989, 18.139], [1.274, 7.289, 22.409], [2.757, 2.92, 17.478], [8.273, 6.968, 20.148], [8.273, 5.924, 23.885], [10.024, 4.624, 23.514], [4.776, 2.04, 22.412], [4.776, 5.921, 23.882], [10.299, 5.696, 19.672], [8.348, 2.134, 20.305], [9.999, 1.046, 19.735], [8.028, 3.531, 17.59], [6.522, 9.873, 23.511], [6.526, 4.628, 23.512], [6.794, 4.335, 18.968], [6.67, 1.03, 19.725], [6.522, 8.4, 22.12], [0.066, 1.568, 17.867], [1.273, 2.038, 22.414], [2.573, 0.743, 18.947], [1.272, 8.729, 23.935], [8.272, 0.671, 23.889], [4.775, 8.638, 17.502], [8.885, 8.603, 18.793], [10.022, 9.875, 23.512], [3.025, 3.15, 22.128], [10.024, 3.15, 22.126], [8.271, 8.73, 23.932], [4.777, 3.48, 23.939], [6.96, 4.542, 16.193], [4.735, 6.943, 20.401], [1.554, 4.645, 19.671], [8.871, 2.695, 15.888], [4.77, 0.671, 23.884], [10.024, 8.4, 22.122], [3.024, 8.401, 22.122], [0.097, 9.712, 18.97], [8.273, 7.288, 22.407], [2.806, 2.983, 19.417], [8.292, 8.978, 16.996], [4.773, 7.289, 22.408], [3.025, 4.624, 23.514], [1.116, 2.095, 20.378], [1.274, 5.92, 23.883], [5.595, 9.635, 15.873], [6.414, 6.082, 19.702], [1.194, 7.091, 20.32], [9.695, 4.311, 18.303], [1.295, 0.004, 17.335], [4.091, 7.29, 15.961], [8.275, 3.481, 23.939], [3.568, 9.996, 13.902], [10.021, 5.872, 21.927], [3.321, 8.494, 19.042], [8.274, 2.038, 22.414], [4.688, 1.77, 20.256], [1.273, 3.478, 23.942], [3.016, 0.622, 21.928], [4.08, 4.61, 19.136], [3.024, 5.873, 21.928], [10.019, 0.622, 21.929], [2.933, 6.321, 19.551], [4.773, 8.729, 23.935], [6.521, 0.623, 21.928], [3.78, 0.803, 15.401], [8.155, 10.153, 19.836], [1.271, 0.67, 23.886], [6.525, 5.872, 21.925], [6.526, 3.151, 22.125], [3.022, 9.876, 23.513], [3.853, 1.904, 11.765], [2.363, 6.446, 17.596], [0.319, 9.373, 16.035], [5.334, 1.843, 16.137], [9.77, 7.449, 15.963], [4.617, 4.088, 16.635], [9.923, 5.386, 15.023], [4.973, 8.276, 14.141], [7.236, 0.658, 15.943], [8.058, 4.179, 14.194], [9.536, 7.976, 13.7], [1.48, 7.26, 15.039], [1.168, 9.592, 13.912], [1.25, 7.978, 12.061], [6.069, 7.22, 18.114], [0.68, 5.799, 13.272], [0.734, 3.3, 16.122], [1.706, 1.103, 15.558], [3.194, 9.913, 16.789], [6.902, 7.443, 13.472]]}, "structure_after_r2SCAN": {"cell_angstrom": [10.5, 10.5, 29.0], "elements": "O O O O O O O O O O Si O O Si O Si O Si Si Si O O Si O Si Si O O O O O O O O O Si Si Si Si O O O O Si Si Si Si O O O O O O Si O Si Si Si O Si Si O O O Si O O O O O O O Hf O O Hf O O O Hf Hf O Hf O Hf Hf Hf Hf O Hf O O Hf O O O Hf Hf Hf O O O O O O O O O O O O Hf Hf O Hf Hf O O O Hf O O Hf O O O O O Hf O O O O O O Hf O O Hf O O O O Hf O O O O Dy La O Dy Dy La O O La O O Dy La O O O", "tags": "00000010100110011001011100111000000101111111001101010010101110101011111111121122221111221121212211222221111222121122121111112121212212212211222211111111111111111111", "positions_angstrom": [[5.554, 1.892, 6.034], [6.562, 4.452, 5.526], [10.26, 9.547, 7.472], [0.335, 1.472, 8.59], [4.855, 10.169, 7.399], [3.696, 0.195, 5.058], [9.432, 1.172, 12.781], [0.95, 10.071, 5.145], [2.213, 5.221, 15.298], [6.982, 8.707, 7.5], [5.445, 3.518, 6.329], [4.854, 10.406, 18.785], [2.768, 9.823, 10.929], [2.313, 3.588, 5.962], [0.058, 5.784, 7.737], [4.288, 6.308, 9.249], [3.329, 2.85, 14.168], [0.138, 5.9, 6.123], [1.889, 1.726, 8.194], [3.836, 5.667, 12.167], [4.656, 7.613, 8.304], [2.857, 5.636, 8.656], [2.192, 6.752, 15.857], [8.142, 4.326, 9.694], [2.177, 0.62, 5.518], [10.296, 10.442, 8.8], [7.032, 2.184, 13.552], [2.588, 4.523, 12.131], [7.269, 0.905, 11.185], [8.821, 9.131, 5.441], [3.919, 3.954, 5.871], [5.776, 3.847, 7.918], [0.394, 7.495, 5.773], [2.238, 0.575, 7.127], [6.264, 9.827, 5.258], [7.822, 8.638, 12.934], [7.304, 8.705, 5.886], [2.676, 0.977, 11.05], [1.239, 6.04, 8.935], [0.272, 3.436, 13.392], [8.687, 10.485, 9.21], [5.746, 5.591, 9.5], [1.513, 7.594, 9.391], [0.025, 2.322, 12.279], [7.601, 5.665, 5.969], [6.919, 4.729, 8.722], [7.55, 10.072, 10.28], [3.619, 6.68, 13.345], [7.612, 5.646, 7.591], [3.907, 6.56, 10.813], [9.173, 5.46, 5.522], [8.029, 8.912, 11.323], [2.057, 3.175, 7.51], [10.387, 9.056, 5.929], [0.452, 9.767, 10.086], [5.102, 0.3, 5.915], [3.643, 3.284, 12.683], [5.566, 8.991, 8.264], [9.92, 2.978, 10.931], [1.535, 8.682, 10.625], [7.768, 1.066, 12.712], [7.103, 7.134, 5.432], [4.907, 4.403, 12.485], [1.957, 2.213, 5.096], [9.502, 4.526, 10.63], [1.336, 4.87, 5.612], [6.1, 9.586, 9.676], [9.192, 5.327, 11.982], [1.301, 1.343, 11.895], [0.416, 5.218, 10.082], [2.734, 1.563, 9.538], [7.432, 10.176, 13.538], [3.116, 10.457, 19.851], [6.887, 1.958, 17.709], [9.29, 7.322, 17.925], [0.725, 7.614, 22.152], [2.309, 3.104, 17.285], [7.782, 7.207, 19.991], [7.724, 6.249, 23.628], [9.475, 4.949, 23.256], [4.227, 2.365, 22.155], [4.227, 6.246, 23.624], [9.73, 6.062, 19.458], [7.807, 2.441, 20.071], [9.44, 1.279, 19.466], [7.554, 3.862, 17.318], [5.973, 10.198, 23.254], [5.978, 4.953, 23.255], [6.174, 4.738, 18.543], [6.133, 1.381, 19.475], [5.973, 8.726, 21.862], [-0.401, 1.831, 17.614], [0.724, 2.364, 22.156], [1.982, 0.957, 18.79], [0.724, 9.054, 23.677], [7.723, 0.996, 23.631], [4.356, 8.974, 17.365], [8.059, 8.873, 18.404], [9.473, 10.2, 23.255], [2.476, 3.475, 21.87], [9.475, 3.476, 21.868], [7.722, 9.055, 23.674], [4.228, 3.806, 23.681], [6.507, 4.851, 15.86], [4.229, 7.22, 20.106], [0.999, 4.954, 19.46], [8.432, 3.011, 15.672], [4.221, 0.996, 23.627], [9.475, 8.725, 21.865], [2.475, 8.727, 21.865], [-0.559, 9.983, 18.665], [7.724, 7.614, 22.149], [2.245, 3.29, 19.215], [7.859, 9.443, 16.571], [4.224, 7.614, 22.15], [2.476, 4.949, 23.257], [0.548, 2.386, 20.126], [0.726, 6.245, 23.625], [5.166, 9.881, 15.712], [5.941, 6.408, 19.499], [0.647, 7.425, 20.062], [9.158, 4.642, 18.109], [0.811, 0.235, 17.158], [3.712, 7.452, 15.973], [7.726, 3.806, 23.681], [3.223, 10.138, 13.758], [9.472, 6.197, 21.669], [2.83, 8.754, 18.819], [7.725, 2.363, 22.156], [4.128, 2.113, 20.01], [0.724, 3.803, 23.684], [2.467, 0.948, 21.67], [3.498, 4.923, 18.847], [2.475, 6.198, 21.67], [9.47, 0.947, 21.671], [2.372, 6.608, 19.313], [4.224, 9.054, 23.678], [5.972, 0.948, 21.67], [3.396, 0.97, 15.245], [7.552, 10.449, 19.552], [0.722, 0.995, 23.629], [5.976, 6.198, 21.667], [5.978, 3.476, 21.867], [2.473, 10.201, 23.255], [3.795, 1.941, 11.758], [1.648, 6.745, 17.375], [0.009, 9.514, 15.843], [4.952, 2.031, 15.968], [9.498, 7.626, 15.775], [4.203, 4.248, 16.431], [9.658, 5.574, 14.831], [4.628, 8.444, 14.058], [6.889, 0.92, 15.732], [7.696, 4.497, 13.94], [9.222, 8.238, 13.605], [1.187, 7.489, 14.797], [0.799, 9.752, 13.736], [1.161, 7.95, 11.991], [6.018, 7.892, 18.098], [0.627, 5.86, 13.206], [0.314, 3.488, 15.924], [1.311, 1.269, 15.353], [2.787, 10.17, 16.669], [6.579, 7.712, 13.326]]}, "notes_on_the_results": {"known_limit": "Where our DFT code holds a lanthanide's 4f shell in the core, it uses pslibrary's PAW files with an added f projector. That projector was set by agreement with VASP, so a repeat in VASP isn't wholly independent. "}, "run_times": ["melt and quench of 2 cells with the learned potential PET-MAD, 64 runs (164 atoms): 2,774 to 5,912 s each on 4 vCPUs (AMD EPYC, Intel Xeon).", "r²SCAN relaxation in our DFT code, 128 runs (164 atoms): 111 to 2,070 s each on 16 vCPUs (AMD EPYC, Intel Xeon).", "HSE06 single point in our DFT code, 4 runs (164 atoms): 469 to 1,177 s each on 16 vCPUs (AMD EPYC, Intel Xeon)."]}